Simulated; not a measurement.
{"material": "amorphous Al₀.₇Sc₀.₃O₁.₂₉N₀.₁₄ on Ga₂AsP", "family": "amorphous insulators on silicon, germanium and other cubic channels", "design": {"channel": "Ga2AsP", "host": "Al", "guest": "Sc", "share": 0.3, "nitrogen": 0.1}, "what": "one periodic stack of amorphous Al₀.₇Sc₀.₃O₁.₂₉N₀.₁₄ and Ga₂AsP(001), with two interfaces", "formula": "Al42Ga48Sc18As20N10O87P20", "method": "A stack is periodic, with two abrupt interfaces on Ga₂AsP(001), and has no native oxide, interlayer, hydrogen or fixed charge. Both of the channel's faces end in Ga. The insulator has just enough extra anions to take the electrons of the faces' cut bonds. The channel is an unstrained, ordered cell of eight atoms, and not a random alloy. The insulator was melted and quenched between the faces by the learned potential PET-MAD, with every mass set to 25 u, under restraints that keep the channel whole, its back bonds free of anions, the anions apart and the film unpolarised. Then r²SCAN relaxed it for up to about eight steps at one k-point, with the channel's inner planes held, and lined up the two sides by the potentials at their atoms. The insulator's edges are medians over 6 cells of the glass alone, which PET-MAD quenched and r²SCAN relaxed. They are from PBE0 with 1/ε∞ of exact exchange, in one snapshot of PET-MAD's zero-point and 300 K vibrations. The channel's edges are HSE06's at r²SCAN's lattice, with the valence edge raised as spin–orbit coupling raises r²SCAN's. The code is our DFT code, but for the channel's lattice and spin–orbit shift and the glass's ε∞, which are VASP's.", "check_against_measurements": {"summary": "This method failed its check, against internal photoemission from one group on 12 channels and photoemission from seven groups on silicon. Between channels, a change in the insulator's conduction edge over the channel's valence edge was 0.68 eV off (root mean square), where 0.5 was allowed and predicting no change gives 0.70. A change of insulator was 0.69 eV off for electrons, against 0.64, and 0.87 for holes, against 0.92. Without silica, both were about twice as far off as predicting no change. Against internal photoemission, the conduction edges of insulators other than silica lay 0.5 eV too low on silicon, on average, and 0.5 eV too high on germanium. Barriers for holes were 0.7 eV too high on average, and Al₂O₃'s and HfO₂'s on silicon 0.9 to 2.3 eV too high. Nine of the alloy channels weren't compared, SiGe among them. The channel's gap, which the barrier for electrons subtracts, is unchecked, as are the density, the permittivity and the bonds.", "properties": {}}, "caveats": ["The potential feels no long-range field, and it sets where the ions near the interface end up, and so the interface's dipole. Melting eight pairs again in r²SCAN moved their mean barriers by up to 0.7 eV, and the standard errors leave that out.", "A stack has a gap if r²SCAN gives it over 0.3 eV at its one k-point. The others are averaged in, and the mean is unsound if they are the majority.", "By our own rule, a cell is partly crystallised if its cations' strongest Bragg peak is over half a perfect crystal's. Glassy ones have 0.15 to 0.4 of it, and some lie between.", "The hybrid's gaps of these glasses can miss those of real films by about 2 eV either way. Silica's is 9.9 eV against a measured 8.9 (Afanas'ev and Stesmans, 2000)."], "this_stack": {"electron_barrier_ev": 1.768, "hole_barrier_ev": 2.388, "r2scan_gap_at_one_k_point_ev": 1.443}, "mean_of_all_stacks": {"electron_barrier_ev": 1.739, "hole_barrier_ev": 2.416, "percent_with_a_gap": 100.0}, "partly_crystallised": false, "strongest_bragg_peak_of_the_cations": 0.203, "mean_atom_of_the_channel_faces": {"bonds_to_insulator_anions": 1.875, "bonds_to_insulator_cations": 0.25, "bonds_along_the_face": 0.0, "share_with_under_four_bonds": 0.125}, "largest_force_left_ev_angstrom": 0.107, "quench_ps": 13.8, "structure_from_learned_potential": {"lattice_angstrom": [[11.115, 0.0, 0.0], [0.0, 11.115, 0.0], [0.0, 0.0, 31.754]], "sites_fractional": [["Ga", 0.0273, 0.0144, 0.4472], ["Ga", 0.2321, 0.2381, 0.4333], ["Ga", 0.9936, 0.4889, 0.4277], ["Ga", 0.2316, 0.7328, 0.4335], ["Ga", 0.4776, 0.9767, 0.4357], ["Ga", 0.7579, 0.273, 0.4396], ["Ga", 0.5175, 0.521, 0.429], ["Ga", 0.7351, 0.7369, 0.4456], ["P", 0.1287, 0.3727, 0.3903], ["As", 0.379, 0.1259, 0.3924], ["P", 0.1219, 0.8779, 0.3967], ["As", 0.3738, 0.6308, 0.389], ["P", 0.6256, 0.3737, 0.3924], ["As", 0.875, 0.1196, 0.4012], ["P", 0.6259, 0.8714, 0.3985], ["As", 0.8735, 0.6392, 0.3943], ["Ga", 0.9978, 0.2433, 0.3509], ["Ga", 0.2451, 0.9988, 0.3503], ["Ga", 0.0053, 0.7546, 0.3501], ["Ga", 0.2473, 0.5003, 0.3477], ["Ga", 0.5074, 0.2509, 0.3489], ["Ga", 0.7471, 0.0013, 0.3531], ["Ga", 0.5084, 0.7549, 0.3488], ["Ga", 0.7493, 0.5035, 0.3507], ["P", 0.125, 0.125, 0.3063], ["As", 0.375, 0.375, 0.3063], ["P", 0.125, 0.625, 0.3063], ["As", 0.375, 0.875, 0.3063], ["P", 0.625, 0.125, 0.3063], ["As", 0.875, 0.375, 0.3063], ["P", 0.625, 0.625, 0.3063], ["As", 0.875, 0.875, 0.3063], ["Ga", 0.0044, 0.0, 0.2625], ["Ga", 0.2456, 0.25, 0.2625], ["Ga", 0.0044, 0.5, 0.2625], ["Ga", 0.2456, 0.75, 0.2625], ["Ga", 0.5044, 0.0, 0.2625], ["Ga", 0.7456, 0.25, 0.2625], ["Ga", 0.5044, 0.5, 0.2625], ["Ga", 0.7456, 0.75, 0.2625], ["P", 0.125, 0.375, 0.2188], ["As", 0.375, 0.125, 0.2188], ["P", 0.125, 0.875, 0.2188], ["As", 0.375, 0.625, 0.2188], ["P", 0.625, 0.375, 0.2188], ["As", 0.875, 0.125, 0.2188], ["P", 0.625, 0.875, 0.2188], ["As", 0.875, 0.625, 0.2188], ["Ga", 0.0044, 0.25, 0.175], ["Ga", 0.2456, 0.0, 0.175], ["Ga", 0.0044, 0.75, 0.175], ["Ga", 0.2456, 0.5, 0.175], ["Ga", 0.5044, 0.25, 0.175], ["Ga", 0.7456, 0.0, 0.175], ["Ga", 0.5044, 0.75, 0.175], ["Ga", 0.7456, 0.5, 0.175], ["P", 0.125, 0.125, 0.1313], ["As", 0.375, 0.375, 0.1313], ["P", 0.125, 0.625, 0.1313], ["As", 0.375, 0.875, 0.1313], ["P", 0.625, 0.125, 0.1313], ["As", 0.875, 0.375, 0.1313], ["P", 0.625, 0.625, 0.1313], ["As", 0.875, 0.875, 0.1313], ["Ga", 0.0046, 0.0021, 0.0872], ["Ga", 0.2381, 0.2582, 0.0856], ["Ga", 0.0021, 0.5037, 0.0864], ["Ga", 0.2513, 0.7483, 0.0856], ["Ga", 0.5004, 0.0026, 0.0883], ["Ga", 0.7522, 0.2448, 0.0857], ["Ga", 0.5047, 0.5021, 0.0859], ["Ga", 0.7476, 0.746, 0.0853], ["P", 0.123, 0.389, 0.0404], ["As", 0.3739, 0.1319, 0.0436], ["P", 0.1321, 0.8847, 0.0432], ["As", 0.3833, 0.6272, 0.0388], ["P", 0.6303, 0.3763, 0.0425], ["As", 0.8834, 0.1195, 0.0394], ["P", 0.6157, 0.8723, 0.0452], ["As", 0.8827, 0.6284, 0.038], ["Ga", 0.0036, 0.2642, 0.9951], ["Ga", 0.2741, 0.9856, 0.9993], ["Ga", 0.036, 0.7538, 0.9969], ["Ga", 0.2302, 0.5421, 0.9932], ["Ga", 0.5159, 0.2433, 0.0013], ["Ga", 0.7205, 0.0057, 0.0033], ["Ga", 0.497, 0.7684, 0.9933], ["Ga", 0.7789, 0.4643, 0.9986], ["Al", 0.5633, 0.0409, 0.5535], ["O", 0.7901, 0.6294, 0.7865], ["Al", 0.53, 0.8318, 0.6985], ["Al", 0.8814, 0.9493, 0.9307], ["O", 0.6433, 0.8231, 0.8292], ["Al", 0.6332, 0.609, 0.9156], ["Sc", 0.2936, 0.1038, 0.5129], ["O", 0.1538, 0.7472, 0.6656], ["O", 0.8247, 0.8721, 0.5717], ["Al", 0.8566, 0.201, 0.7738], ["Sc", 0.4843, 0.7189, 0.5923], ["Al", 0.7587, 0.4671, 0.7845], ["Al", 0.0822, 0.7625, 0.8086], ["N", 0.147, 0.6647, 0.9658], ["Al", 0.7657, 0.6458, 0.7311], ["O", 0.558, 0.9691, 0.6684], ["O", 0.3098, 0.0283, 0.6356], ["O", 0.0467, 0.898, 0.7166], ["O", 0.3369, 0.6176, 0.7166], ["Sc", 0.8457, 0.6899, 0.5545], ["O", 0.1532, 0.172, 0.5557], ["O", 0.9374, 0.3344, 0.5425], ["O", 0.6945, 0.0407, 0.5213], ["O", 0.2478, 0.5306, 0.8788], ["Al", 0.2473, 0.602, 0.7633], ["Al", 0.0654, 0.7031, 0.9166], ["O", 0.4535, 0.1575, 0.5436], ["Sc", 0.3189, 0.8072, 0.5239], ["Al", 0.2386, 0.9604, 0.8424], ["O", 0.0539, 0.9292, 0.5993], ["O", 0.4516, 0.155, 0.7408], ["O", 0.7965, 0.4785, 0.6444], ["O", 0.3039, 0.8524, 0.8797], ["Sc", 0.2975, 0.2899, 0.7411], ["O", 0.9264, 0.8112, 0.8151], ["O", 0.647, 0.4293, 0.8219], ["O", 0.6275, 0.139, 0.5933], ["O", 0.4616, 0.3745, 0.715], ["N", 0.4227, 0.7833, 0.6545], ["Al", 0.386, 0.0158, 0.7577], ["O", 0.0174, 0.5079, 0.4847], ["Al", 0.9111, 0.5875, 0.6551], ["O", 0.0299, 0.6836, 0.5434], ["Sc", 0.4791, 0.7892, 0.8076], ["Sc", 0.586, 0.5591, 0.5204], ["O", 0.268, 0.7087, 0.8054], ["Sc", 0.2301, 0.1965, 0.6322], ["Al", 0.8249, 0.2457, 0.9239], ["O", 0.9057, 0.1573, 0.8253], ["Al", 0.3051, 0.4381, 0.5904], ["Al", 0.5764, 0.2487, 0.7291], ["Al", 0.7844, 0.7385, 0.8301], ["O", 0.6598, 0.2636, 0.6793], ["Al", 0.0999, 0.0103, 0.7531], ["N", 0.2019, 0.4483, 0.5426], ["O", 0.3657, 0.9714, 0.8103], ["O", 0.248, 0.4466, 0.7727], ["Sc", 0.6512, 0.8682, 0.8978], ["Sc", 0.2396, 0.3408, 0.8279], ["O", 0.9281, 0.6808, 0.6128], ["O", 0.7899, 0.7995, 0.4949], ["O", 0.1294, 0.0489, 0.8718], ["O", 0.9953, 0.5607, 0.9109], ["O", 0.2775, 0.7393, 0.5816], ["N", 0.3826, 0.3028, 0.6194], ["Al", 0.5049, 0.5207, 0.8328], ["Al", 0.0422, 0.7404, 0.7107], ["Al", 0.0674, 0.3694, 0.6683], ["O", 0.6723, 0.225, 0.9004], ["Al", 0.6705, 0.3668, 0.8731], ["Sc", 0.1775, 0.9491, 0.6712], ["O", 0.643, 0.6222, 0.5837], ["O", 0.0736, 0.3622, 0.8527], ["O", 0.8983, 0.1064, 0.9272], ["O", 0.456, 0.4744, 0.4789], ["Al", 0.4368, 0.938, 0.6325], ["O", 0.9136, 0.0924, 0.5674], ["O", 0.8717, 0.3907, 0.4455], ["O", 0.8588, 0.3304, 0.9721], ["O", 0.4139, 0.3919, 0.8404], ["Al", 0.9484, 0.128, 0.6858], ["O", 0.8293, 0.9237, 0.8787], ["Al", 0.8456, 0.5337, 0.9029], ["O", 0.5099, 0.6028, 0.7829], ["O", 0.6331, 0.7161, 0.712], ["Sc", 0.5314, 0.5547, 0.7239], ["O", 0.3781, 0.8721, 0.9736], ["O", 0.5466, 0.5055, 0.6531], ["Sc", 0.1291, 0.4291, 0.9105], ["Al", 0.0878, 0.3229, 0.5596], ["Al", 0.342, 0.4108, 0.509], ["N", 0.2297, 0.6837, 0.4865], ["O", 0.2622, 0.2663, 0.8891], ["O", 0.4106, 0.959, 0.4865], ["O", 0.2034, 0.9558, 0.531], ["O", 0.4704, 0.8815, 0.7462], ["N", 0.5201, 0.9929, 0.9056], ["Al", 0.8978, 0.976, 0.607], ["O", 0.4741, 0.6983, 0.5309], ["N", 0.8353, 0.3737, 0.8831], ["Al", 0.0659, 0.0286, 0.5496], ["Al", 0.8724, 0.4253, 0.5019], ["O", 0.4697, 0.2573, 0.9448], ["Sc", 0.7789, 0.2174, 0.5528], ["O", 0.7825, 0.5439, 0.5216], ["Al", 0.4201, 0.4122, 0.6606], ["O", 0.6253, 0.6193, 0.4581], ["Al", 0.8179, 0.9398, 0.5207], ["O", 0.7097, 0.2066, 0.7559], ["O", 0.4484, 0.6608, 0.857], ["O", 0.9682, 0.1141, 0.7434], ["Al", 0.2843, 0.6814, 0.862], ["Al", 0.3021, 0.6723, 0.6657], ["O", 0.9241, 0.2931, 0.6848], ["Al", 0.9316, 0.3158, 0.841], ["O", 0.1173, 0.9295, 0.8028], ["O", 0.7481, 0.9146, 0.956], ["O", 0.0975, 0.6776, 0.7578], ["O", 0.1148, 0.7325, 0.864], ["N", 0.7189, 0.4803, 0.7282], ["O", 0.2066, 0.309, 0.6871], ["O", 0.2454, 0.0121, 0.7285], ["O", 0.6509, 0.3607, 0.5812], ["O", 0.2605, 0.0422, 0.9429], ["O", 0.8774, 0.3591, 0.7899], ["Al", 0.6599, 0.4895, 0.6146], ["Al", 0.5642, 0.1348, 0.9272], ["O", 0.1567, 0.1112, 0.4602], ["O", 0.4383, 0.4249, 0.5545], ["Al", 0.5071, 0.2786, 0.5796], ["O", 0.6281, 0.1279, 0.9797], ["O", 0.9671, 0.9842, 0.5008], ["O", 0.9881, 0.8308, 0.9418], ["O", 0.5634, 0.474, 0.8954], ["O", 0.7417, 0.5324, 0.9481], ["O", 0.0389, 0.5191, 0.6739], ["O", 0.2771, 0.4347, 0.9533], ["O", 0.0858, 0.2523, 0.9443], ["O", 0.3163, 0.5323, 0.6357], ["O", 0.4969, 0.9148, 0.5805], ["Al", 0.7774, 0.3732, 0.6884], ["Al", 0.3756, 0.9351, 0.9215], ["Sc", 0.6751, 0.0982, 0.653], ["O", 0.3054, 0.2768, 0.4833], ["Sc", 0.0987, 0.7516, 0.5966], ["Sc", 0.9601, 0.9904, 0.8447], ["O", 0.1072, 0.3349, 0.6148], ["O", 0.8913, 0.6878, 0.7001], ["O", 0.0924, 0.1044, 0.6638], ["O", 0.7428, 0.2904, 0.4975], ["Al", 0.1252, 0.585, 0.5152], ["N", 0.7546, 0.6538, 0.8787], ["Al", 0.1762, 0.1518, 0.9138], ["N", 0.842, 0.0408, 0.6552], ["O", 0.2238, 0.2035, 0.7872], ["O", 0.5632, 0.7298, 0.9408], ["Sc", 0.3899, 0.3873, 0.9077]]}, "structure_after_r2scan": {"lattice_angstrom": [[11.115, 0.0, 0.0], [0.0, 11.115, 0.0], [0.0, 0.0, 31.754]], "sites_fractional": [["Ga", 0.0242, 0.0119, 0.4486], ["Ga", 0.2294, 0.2362, 0.4347], ["Ga", 0.9897, 0.4859, 0.4299], ["Ga", 0.2278, 0.7287, 0.4338], ["Ga", 0.4745, 0.9753, 0.4368], ["Ga", 0.7536, 0.271, 0.4407], ["Ga", 0.5149, 0.5187, 0.4306], ["Ga", 0.7331, 0.7347, 0.4462], ["P", 0.1264, 0.3723, 0.3916], ["As", 0.3776, 0.1258, 0.3935], ["P", 0.1204, 0.877, 0.3974], ["As", 0.3725, 0.6291, 0.3898], ["P", 0.6233, 0.3732, 0.3929], ["As", 0.8737, 0.1187, 0.402], ["P", 0.6235, 0.8706, 0.3991], ["As", 0.8729, 0.6374, 0.3952], ["Ga", 0.9973, 0.2427, 0.3515], ["Ga", 0.2444, 0.9981, 0.3508], ["Ga", 0.0044, 0.7533, 0.3504], ["Ga", 0.2456, 0.4987, 0.3482], ["Ga", 0.5062, 0.25, 0.3492], ["Ga", 0.7458, 0.0006, 0.3534], ["Ga", 0.507, 0.7534, 0.3492], ["Ga", 0.7482, 0.5026, 0.3511], ["P", 0.125, 0.125, 0.3063], ["As", 0.375, 0.375, 0.3063], ["P", 0.125, 0.625, 0.3063], ["As", 0.375, 0.875, 0.3063], ["P", 0.625, 0.125, 0.3063], ["As", 0.875, 0.375, 0.3063], ["P", 0.625, 0.625, 0.3063], ["As", 0.875, 0.875, 0.3063], ["Ga", 0.0044, 0.0, 0.2625], ["Ga", 0.2456, 0.25, 0.2625], ["Ga", 0.0044, 0.5, 0.2625], ["Ga", 0.2456, 0.75, 0.2625], ["Ga", 0.5044, 0.0, 0.2625], ["Ga", 0.7456, 0.25, 0.2625], ["Ga", 0.5044, 0.5, 0.2625], ["Ga", 0.7456, 0.75, 0.2625], ["P", 0.125, 0.375, 0.2188], ["As", 0.375, 0.125, 0.2188], ["P", 0.125, 0.875, 0.2188], ["As", 0.375, 0.625, 0.2188], ["P", 0.625, 0.375, 0.2188], ["As", 0.875, 0.125, 0.2188], ["P", 0.625, 0.875, 0.2188], ["As", 0.875, 0.625, 0.2188], ["Ga", 0.0044, 0.25, 0.175], ["Ga", 0.2456, 0.0, 0.175], ["Ga", 0.0044, 0.75, 0.175], ["Ga", 0.2456, 0.5, 0.175], ["Ga", 0.5044, 0.25, 0.175], ["Ga", 0.7456, 0.0, 0.175], ["Ga", 0.5044, 0.75, 0.175], ["Ga", 0.7456, 0.5, 0.175], ["P", 0.125, 0.125, 0.1313], ["As", 0.375, 0.375, 0.1313], ["P", 0.125, 0.625, 0.1313], ["As", 0.375, 0.875, 0.1313], ["P", 0.625, 0.125, 0.1313], ["As", 0.875, 0.375, 0.1313], ["P", 0.625, 0.625, 0.1313], ["As", 0.875, 0.875, 0.1313], ["Ga", 0.0052, 0.0014, 0.088], ["Ga", 0.2379, 0.2574, 0.0859], ["Ga", 0.0021, 0.5037, 0.0866], ["Ga", 0.252, 0.7466, 0.0859], ["Ga", 0.5004, 0.0025, 0.0885], ["Ga", 0.7515, 0.2442, 0.0862], ["Ga", 0.5049, 0.5017, 0.0864], ["Ga", 0.7472, 0.7454, 0.0859], ["P", 0.1209, 0.386, 0.0411], ["As", 0.3724, 0.1297, 0.0442], ["P", 0.132, 0.8833, 0.0447], ["As", 0.3822, 0.624, 0.0394], ["P", 0.6291, 0.3747, 0.0435], ["As", 0.8814, 0.1167, 0.0406], ["P", 0.6152, 0.8705, 0.0463], ["As", 0.881, 0.6283, 0.0387], ["Ga", 0.0005, 0.2585, 0.9963], ["Ga", 0.2733, 0.9817, 0.0004], ["Ga", 0.0355, 0.7524, 0.9989], ["Ga", 0.2264, 0.5369, 0.9948], ["Ga", 0.5152, 0.2405, 0.0024], ["Ga", 0.7203, 0.0032, 0.0042], ["Ga", 0.4972, 0.7659, 0.9946], ["Ga", 0.7783, 0.4624, 0.0001], ["Al", 0.5576, 0.0359, 0.5547], ["O", 0.7851, 0.624, 0.7874], ["Al", 0.5235, 0.8253, 0.6997], ["Al", 0.881, 0.9466, 0.933], ["O", 0.6423, 0.8187, 0.8306], ["Al", 0.6323, 0.6047, 0.9172], ["Sc", 0.2873, 0.0998, 0.5133], ["O", 0.1491, 0.74, 0.6671], ["O", 0.8201, 0.8675, 0.5728], ["Al", 0.852, 0.1953, 0.7756], ["Sc", 0.4739, 0.7162, 0.5927], ["Al", 0.7548, 0.4614, 0.7857], ["Al", 0.0798, 0.7551, 0.8101], ["N", 0.1475, 0.664, 0.9685], ["Al", 0.7604, 0.6397, 0.7318], ["O", 0.5517, 0.9634, 0.6704], ["O", 0.3034, 0.0229, 0.638], ["O", 0.0423, 0.889, 0.7186], ["O", 0.3324, 0.6125, 0.7184], ["Sc", 0.846, 0.6867, 0.5545], ["O", 0.1471, 0.1681, 0.5572], ["O", 0.9308, 0.3304, 0.5445], ["O", 0.6886, 0.0352, 0.5227], ["O", 0.2458, 0.5269, 0.8819], ["Al", 0.2421, 0.5958, 0.7645], ["Al", 0.0643, 0.6992, 0.9189], ["O", 0.4478, 0.152, 0.545], ["Sc", 0.3134, 0.803, 0.5238], ["Al", 0.2353, 0.9533, 0.8441], ["O", 0.0488, 0.9242, 0.6006], ["O", 0.4473, 0.1477, 0.7432], ["O", 0.7893, 0.4738, 0.6458], ["O", 0.3011, 0.8466, 0.8818], ["Sc", 0.2917, 0.2826, 0.7424], ["O", 0.9237, 0.8049, 0.8173], ["O", 0.6439, 0.4266, 0.8238], ["O", 0.6218, 0.1321, 0.5947], ["O", 0.4558, 0.3665, 0.7171], ["N", 0.4157, 0.7785, 0.6563], ["Al", 0.3808, 0.0086, 0.7592], ["O", 0.0114, 0.5031, 0.4871], ["Al", 0.9057, 0.5812, 0.6557], ["O", 0.0286, 0.6829, 0.5438], ["Sc", 0.4777, 0.7849, 0.8088], ["Sc", 0.5818, 0.5602, 0.521], ["O", 0.261, 0.7013, 0.8072], ["Sc", 0.2225, 0.1901, 0.6332], ["Al", 0.8213, 0.2434, 0.9262], ["O", 0.9024, 0.1522, 0.8273], ["Al", 0.3003, 0.4324, 0.5921], ["Al", 0.5714, 0.2407, 0.7311], ["Al", 0.7812, 0.7317, 0.8308], ["O", 0.6539, 0.2563, 0.6816], ["Al", 0.094, 0.002, 0.7542], ["N", 0.1964, 0.4447, 0.545], ["O", 0.3622, 0.9636, 0.8121], ["O", 0.2447, 0.4409, 0.7745], ["Sc", 0.6527, 0.8636, 0.8994], ["Sc", 0.2375, 0.337, 0.8295], ["O", 0.9262, 0.6733, 0.6134], ["O", 0.7865, 0.7948, 0.4962], ["O", 0.1268, 0.0427, 0.8737], ["O", 0.9944, 0.5558, 0.9146], ["O", 0.2751, 0.7329, 0.5821], ["N", 0.3766, 0.2961, 0.6212], ["Al", 0.5015, 0.5171, 0.8339], ["Al", 0.0373, 0.7317, 0.7118], ["Al", 0.0604, 0.3628, 0.6697], ["O", 0.6702, 0.222, 0.9023], ["Al", 0.6682, 0.3633, 0.8746], ["Sc", 0.1713, 0.9421, 0.6724], ["O", 0.63, 0.6157, 0.5854], ["O", 0.0707, 0.3568, 0.8547], ["O", 0.8926, 0.1046, 0.9329], ["O", 0.4537, 0.4726, 0.4808], ["Al", 0.4307, 0.9332, 0.6343], ["O", 0.908, 0.0877, 0.569], ["O", 0.8662, 0.3891, 0.4474], ["O", 0.8563, 0.3281, 0.9744], ["O", 0.4111, 0.3889, 0.8426], ["Al", 0.9418, 0.1219, 0.6873], ["O", 0.8298, 0.9229, 0.8811], ["Al", 0.845, 0.5308, 0.9045], ["O", 0.5054, 0.5978, 0.7842], ["O", 0.6273, 0.7098, 0.7132], ["Sc", 0.526, 0.5482, 0.725], ["O", 0.377, 0.8682, 0.9757], ["O", 0.542, 0.4964, 0.6558], ["Sc", 0.127, 0.4219, 0.9124], ["Al", 0.082, 0.3191, 0.5609], ["Al", 0.3377, 0.4093, 0.5104], ["N", 0.2264, 0.6765, 0.4867], ["O", 0.2592, 0.2632, 0.891], ["O", 0.4022, 0.9536, 0.4865], ["O", 0.198, 0.9525, 0.5325], ["O", 0.4653, 0.8739, 0.7479], ["N", 0.5207, 0.9865, 0.9082], ["Al", 0.8922, 0.971, 0.6082], ["O", 0.4701, 0.7004, 0.5312], ["N", 0.8333, 0.3702, 0.8851], ["Al", 0.0602, 0.0247, 0.5508], ["Al", 0.8658, 0.4208, 0.5036], ["O", 0.467, 0.2522, 0.9464], ["Sc", 0.7733, 0.2128, 0.5542], ["O", 0.7771, 0.5397, 0.5241], ["Al", 0.415, 0.4042, 0.6624], ["O", 0.6236, 0.6173, 0.4591], ["Al", 0.8129, 0.9357, 0.5217], ["O", 0.7045, 0.2014, 0.7584], ["O", 0.4455, 0.6565, 0.8582], ["O", 0.9631, 0.1063, 0.7453], ["Al", 0.2814, 0.676, 0.8635], ["Al", 0.2974, 0.6656, 0.6673], ["O", 0.9173, 0.287, 0.6865], ["Al", 0.9288, 0.3108, 0.8426], ["O", 0.1141, 0.923, 0.8044], ["O", 0.7485, 0.9076, 0.9583], ["O", 0.0919, 0.6697, 0.7594], ["O", 0.1113, 0.7274, 0.866], ["N", 0.7143, 0.4744, 0.7297], ["O", 0.1982, 0.3011, 0.689], ["O", 0.2398, 0.0061, 0.7305], ["O", 0.6451, 0.353, 0.5839], ["O", 0.2607, 0.0382, 0.9441], ["O", 0.8736, 0.3537, 0.7917], ["Al", 0.6523, 0.4842, 0.6159], ["Al", 0.5626, 0.1308, 0.9286], ["O", 0.1525, 0.1097, 0.4618], ["O", 0.4321, 0.4197, 0.5565], ["Al", 0.5006, 0.2733, 0.5808], ["O", 0.6274, 0.1256, 0.9816], ["O", 0.9623, 0.9812, 0.5021], ["O", 0.9879, 0.8286, 0.9444], ["O", 0.5624, 0.4691, 0.8981], ["O", 0.7418, 0.5314, 0.9499], ["O", 0.0323, 0.5126, 0.6755], ["O", 0.2748, 0.4281, 0.9556], ["O", 0.0855, 0.2464, 0.9462], ["O", 0.3116, 0.5253, 0.638], ["O", 0.4906, 0.9114, 0.5825], ["Al", 0.7706, 0.3677, 0.6893], ["Al", 0.3749, 0.9289, 0.923], ["Sc", 0.6687, 0.092, 0.6543], ["O", 0.3003, 0.2752, 0.4851], ["Sc", 0.0955, 0.7466, 0.5974], ["Sc", 0.9584, 0.9832, 0.845], ["O", 0.0995, 0.3282, 0.6164], ["O", 0.8862, 0.6811, 0.7009], ["O", 0.0857, 0.0968, 0.6659], ["O", 0.738, 0.2868, 0.4989], ["Al", 0.1214, 0.5803, 0.5163], ["N", 0.753, 0.6506, 0.8804], ["Al", 0.1753, 0.1466, 0.915], ["N", 0.8356, 0.035, 0.6565], ["O", 0.2228, 0.1987, 0.7898], ["O", 0.5623, 0.7255, 0.9425], ["Sc", 0.3876, 0.3842, 0.9092]]}, "definitions": "The barrier for holes is the channel's valence edge less the insulator's, and that for electrons is the insulator's conduction edge less the channel's. By our own rule, the glass's valence edge passes over one filled level for every 20 anions, which in oxides usually puts it 0.2 to 0.7 eV under the highest, and with nitrogen can put it further. Its conduction edge passes over up to as many empty levels that are spread over fewer than ten atoms.", "run_times": ["r²SCAN and HSE06 on the channel's crystal in our DFT code (8 atoms): 49 s on 16 vCPUs (AMD EPYC).", "melt, quench and vibrations of the glass with PET-MAD, 6 runs (119 atoms): 2,479 to 2,746 s each on 4 vCPUs (AMD EPYC).", "r²SCAN relaxation of the glass in our DFT code, 6 runs (119 atoms): 122 to 340 s each on 16 vCPUs (AMD EPYC, Intel Xeon).", "levels of the glass in our DFT code, once with HSE06 and twice with dielectric-dependent PBE0, 6 runs (119 atoms): 233 to 469 s each on 16 vCPUs (AMD EPYC, Intel Xeon).", "melt and quench of the insulator on the channel with PET-MAD, 10 runs (245 atoms): 1,205 to 2,861 s each on 16 vCPUs (AMD EPYC).", "r²SCAN relaxation of the stack in our DFT code, 10 runs (245 atoms): 169 to 344 s each on 16 vCPUs (AMD EPYC, Intel Xeon)."]}